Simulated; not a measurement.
{"formula": "Ni8GaAs2", "space_group": "C2/m", "property": "Bader charges", "method": {"name": "r²SCAN, with Bader's analysis of the density", "program": "our DFT code", "known_error": "In our tests on over 100 crystals, our DFT code's and VASP's mean charges of an element differed by 0.01 e in the median, and by about 0.3 e at most, in perchlorates, where our DFT code's match a calculation with all the electrons."}, "notes": ["Sites are numbered by element in the order of the structure's list, and are given only where an element's atoms differ by 0.05 e or more.", "A Bader charge is not an oxidation state: in a salt it's usually smaller, and in an alloy it also counts how the atoms share the space.", "Our own script averages the atoms' charges, and gives any maximum of the density on a bond between two like atoms of a non-metal or metalloid to those atoms.", "Electrons between the atoms, as in an electride, count as an atom's unless the density has a maximum there."], "structure": {"cell": {"a": 13.255, "b": 3.629, "c": 5.715, "beta": 112.04}, "sites": [["Ni", "4i", 0.087, 0, 0.4619], ["Ni", "4i", 0.1748, 0, 0.9333], ["Ni", "4i", 0.3422, 0, 0.7636], ["Ni", "4i", 0.4651, 0, 0.2528], ["Ga", "2a", 0, 0, 0], ["As", "4i", 0.3059, 0, 0.3278]], "relaxed_in": "r²SCAN", "starting_structure": "a calculated one from the Alexandria database"}, "values": {"mean_charges_e": {"Ni": 0.0, "Ga": 0.4, "As": -0.21}, "charges_of_unlike_sites_e": {"Ni1": -0.01, "Ni2": 0.01, "Ni3": 0.08, "Ni4": -0.07}, "mean_basin_volumes_Å3": {"Ni": 10.9, "Ga": 11.7, "As": 14.2}}, "ground_state": {"method": "r²SCAN", "program": "our DFT code", "energy_above_hull_meV_per_atom": 51, "magnetic_order": "none"}, "notes_on_the_results": {"notes": ["The remaining notes are on the crystal's structure and ground state.", "Another structure of this formula, one from Alexandria in space group Immm, lies 16 meV per atom below the crystal."]}, "run_times": {"this_property": ["Our DFT code, r²SCAN single point with Bader charges (11 atoms, 768 k-points): 39 s on 16 vCPUs (Intel Xeon)."]}}